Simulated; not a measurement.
{"material": "amorphous Zr₇₇Ge₅Te₁₈ oxide", "nominal_atomic_percent": {"Ge": 1.67, "O": 66.67, "Te": 6.0, "Zr": 25.67}, "how_its_cells_were_made": "The learned potential PET-MAD-S 1.6 cooled 6 melts of about 100 atoms (starting temperature 3300 to 4100 K) at 73 to 240 K/ps, with its pressure corrected to DFT's, to 45% of their starting temperature, and then to 300 K in a few ps. VASP, in r²SCAN+rVV10 without spin, then relaxed each glass's atoms and volume at 0 K. Springs kept the hot anions from pairing. So fast a quench leaves more disorder than a real glass has, and the composition may really crystallise or unmix.", "cell": "Number 4 of 6. One cell's values scatter about the glass's.", "atoms_in_the_cell": {"Ge": 2, "O": 68, "Te": 6, "Zr": 26}, "structure": {"method": "A learned potential's quench, last relaxed in r²SCAN+rVV10 by our DFT code.", "cubic_cell_side_angstrom": 11.065, "positions_angstrom": {"Ge": [[5.79, 10.74, 1.48], [6.81, 1.18, 5.65]], "O": [[5.61, 8.04, 5.68], [7.16, 10.85, 2.61], [3.14, 6.57, 6.34], [3.72, 4.93, 8.73], [1.14, 3.0, 3.07], [1.22, 5.04, 5.56], [6.85, 9.39, 8.81], [9.72, 7.76, 2.35], [9.63, 3.36, 3.38], [7.46, 2.32, 1.52], [10.45, 9.04, 0.36], [2.64, 0.73, 3.71], [5.48, 7.26, 2.8], [5.15, 0.96, 0.59], [0.88, 10.1, 9.8], [4.67, 9.91, 2.59], [1.78, 7.79, 10.91], [2.96, 3.08, 5.21], [5.72, 5.02, 1.38], [0.39, 7.6, 4.14], [2.85, 5.43, 0.08], [2.57, 8.57, 4.99], [7.6, 4.73, 6.9], [1.97, 0.56, 0.9], [7.63, 7.31, 0.61], [2.17, 8.53, 8.43], [4.46, 7.39, 11.05], [4.67, 7.84, 8.55], [8.67, 5.07, 1.52], [1.46, 1.25, 6.17], [6.65, 4.46, 3.87], [9.52, 9.54, 5.27], [7.03, 1.92, 7.22], [2.19, 1.11, 9.01], [1.08, 6.18, 8.62], [1.37, 3.49, 7.5], [5.27, 1.79, 5.01], [7.13, 6.37, 9.32], [8.62, 10.61, 10.72], [10.12, 4.11, 10.81], [10.5, 1.11, 4.48], [6.44, 9.42, 0.55], [10.18, 3.6, 5.98], [4.3, 10.28, 5.18], [10.12, 3.09, 8.53], [10.5, 0.14, 7.18], [10.52, 6.68, 10.95], [7.69, 8.32, 3.41], [0.67, 5.71, 2.38], [3.72, 2.85, 0.02], [7.0, 10.56, 5.51], [4.46, 2.78, 2.5], [10.09, 1.91, 1.13], [7.89, 2.04, 4.58], [9.49, 8.69, 8.73], [10.75, 1.17, 9.96], [9.68, 10.71, 2.21], [9.38, 5.76, 8.66], [1.07, 9.66, 2.26], [9.78, 6.47, 6.34], [3.41, 10.5, 7.47], [2.64, 7.61, 2.56], [6.31, 3.42, 9.85], [1.37, 3.33, 0.77], [5.02, 4.44, 6.24], [8.59, 5.9, 4.13], [3.55, 5.31, 3.58], [4.2, 2.29, 7.5]], "Te": [[8.06, 6.49, 7.47], [8.48, 10.3, 8.87], [2.37, 3.82, 10.27], [9.37, 2.45, 10.3], [2.74, 10.37, 9.31], [11.04, 10.65, 5.44]], "Zr": [[10.91, 4.96, 7.45], [5.82, 3.37, 7.9], [3.06, 4.57, 6.8], [4.1, 6.34, 1.76], [6.04, 9.29, 4.24], [4.8, 3.8, 4.21], [5.77, 3.01, 0.7], [3.93, 8.55, 6.6], [3.54, 1.04, 5.93], [2.62, 2.05, 1.98], [0.81, 2.9, 4.99], [10.75, 4.12, 1.83], [2.76, 9.79, 3.36], [2.1, 6.6, 4.45], [8.76, 1.42, 2.73], [8.47, 4.05, 4.92], [0.26, 8.06, 9.58], [0.61, 7.68, 1.66], [3.1, 6.87, 9.49], [9.55, 7.68, 4.42], [8.79, 5.87, 10.74], [7.21, 6.13, 2.57], [6.12, 7.99, 10.12], [0.53, 1.66, 8.07], [8.51, 9.2, 1.48], [0.1, 10.95, 0.68]]}}, "density": {"method": "The volume that VASP's r²SCAN+rVV10 gave after the learned potential's quench.", "known_error": "It was 4% from the measured density (root mean square) in 45 oxide glasses and dense films.", "g_per_cm3": 5.36}, "thermal_conductivity": {"method": "Calculated by the harmonic theory of Allen and Feldman, in r²SCAN+rVV10 without spin, by our plane-wave PAW DFT code. That relaxed the cell's atoms again at its volume, to 0.003 eV/Å, and found its force constants by perturbation theory, at 500 eV and Γ. They were interpolated to 4×4×4 wavevectors, with the long-ranged forces of the Born charges. A mode's diffusivity sums its couplings to the others by the heat flux, and we gave that sum's delta function a Gaussian's standard deviation of 1.1 meV, which is four spacings of the lower half of the modes. The modes have Bose–Einstein statistics, and the structure is frozen at every temperature. Anharmonicity, the long free paths of sound waves, any electrons' heat and a film's interfaces are left out.", "known_error": "It usually reads low, and it failed its check on films. For about 55 bulk oxide glasses at room temperature, it gave a median 0.8 of the measured value, and 0.65 to 1.1 for eight in ten. About a quarter of those were measured as diffusivities, which we multiplied by our own heat capacities. For 19 oxide and nitride films the median was 0.8 too, but that range was 0.5 to 1.6, and it predicted the changes between one laboratory's films no better than assuming none. In–Zn and In–Ga–Zn oxides read 0.45 to 0.75, and no oxide of Hf or Zr could be checked. Other temperatures are nearly unchecked, and the cold values can be much lower still, as Si₃N₄'s was at 100 K.", "at_300_k_w_per_m_k": 0.864, "along_x_y_and_z_at_300_k_w_per_m_k": [0.864, 0.889, 0.839], "by_temperature_w_per_m_k": {"100 K": 0.424, "150 K": 0.594, "200 K": 0.716, "250 K": 0.803, "300 K": 0.864, "400 K": 0.94, "500 K": 0.983, "600 K": 1.01}}, "dielectric_response": {"method": "Perturbation theory in r²SCAN+rVV10 by our DFT code, on a shifted 2×2×2 mesh, with the ions' part from the harmonic modes at Γ. One soft mode can dominate that part in a cell.", "known_error": "These weren't themselves checked against measurements. In 356 oxide cells both constants were a median 2% above those of a method in VASP, whose static constant erred by about 25% against measured oxides. That one was 1.6 to 1.8 times too high for five of nine films with much La or Zr, and only 0.4 to 0.6 of the four highest measured constants, those of Nb₂O₅, SrTa₂O₆, LaLuO₃ and a bismuth borate.", "electronic_dielectric_constant": 4.48, "static_dielectric_constant": 18.9, "mean_born_charges_e": {"Ge": 3.61, "O": -2.43, "Te": 3.91, "Zr": 5.17}}, "notes_on_the_results": {"remarks": ["1 of the 6 melts showed Bragg peaks at first, and ended amorphous only when cooled again, faster."]}, "run_times": ["r²SCAN+rVV10 relaxation, perturbation theory with a field and Allen–Feldman sums in our DFT code (102 atoms): 637 s on 16 vCPUs (AMD EPYC)."]}